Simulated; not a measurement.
{"formula": "CaPt2", "space_group": "Fd-3m", "property": "surface energy and work function", "of": {"face": "(1 1 0)", "terminations": ["Pt, with CaPt at 1.35 Å beneath it as cut", "CaPt, with Pt at 1.35 Å beneath it as cut"]}, "method": {"name": "r²SCAN on a slab", "program": "dft", "known_error": "In our r²SCAN tests, work functions were 0.2 eV too low on average and up to 0.7 (37 faces of 16 crystals), and five elements' mean surface energies within 21% of measurement; compounds' are untested."}, "notes": ["The surface stress is rough: in our test on one face of a metal, it went from 0.8 to 1.9 N/m with the mesh and the thickness.", "The cut breaks 33.8 Ca–Pt (3.17 Å), 14.5 Pt–Pt (2.71 Å) and 4.8 Ca–Ca (3.31 Å) bonds per nm², for the two new faces together.", "The slab's two sides differ, so its energy and stress are their means, and any pair of numbers is in the order of the terminations.", "The slab is bare and stoichiometric. A learned potential (PET-OMat) chose its cut and starting positions, from which r²SCAN relaxed it, with its middle held. A reconstruction may have been missed, and no other thickness was tried.", "The values leave out spin–orbit coupling."], "values": {"mean_surface_energy_J_per_m2": 1.54, "work_function_eV": [4.46, 3.11], "mean_tensile_surface_stress_averaged_over_directions_N_per_m": 0.6, "outer_atoms_move_out_from_slab_middle_A": [{"Pt": -0.2}, {"Ca": -0.08, "Pt": -0.3}]}, "structure": {"origin_choice": 2, "cell": {"a": 7.652}, "sites": [["Ca", "8a", 0.125, 0.125, 0.125], ["Pt", "16d", 0.5, 0.5, 0.5]], "relaxed_in": "r²SCAN", "starting_structure": "a calculated one from the Materials Project", "slab": {"atoms": 30, "thickness_A": 13.5, "surface_cell": {"a": 5.41, "b": 7.65, "gamma": 90.0}}}, "ground_state": {"method": "r²SCAN", "program": "dft", "energy_above_hull_meV_per_atom": 0, "magnetic_order": "none"}, "notes_on_the_results": {"notes": ["Another cut of this face gives 1.48 J/m²."]}, "run_times": {"this_property": ["The learned potential PET-OMat, first guess at the structure, which DFT may not use (6 atoms): 10 s on 4 vCPUs (Intel Xeon).", "The learned potential PET-OMat, screening and relaxations of candidate slabs, 3 runs (at most 112 atoms): from 34 s (1 face) to 1.9 min (7 faces) on 16 vCPUs (Intel Xeon), summing to 3.0 min.", "r²SCAN relaxation in a fixed cell, 3 runs (cell with vacuum): from 4 s (24 atoms, 49 k-points, 4 steps) to 5 s (48 atoms, 28 k-points, 6 steps) on one H100 GPU, summing to 14 s.", "r²SCAN relaxation in a fixed cell, 4 runs (cell with vacuum): from 35 s (30 atoms, 35 k-points, 4 steps) to 72 s (30 atoms, 35 k-points, 5 steps) on 16 vCPUs (AMD EPYC), summing to 3.5 min.", "r²SCAN single point, 7 runs: from 26 s (6 atoms, 1,500 k-points) to 3.1 min (48 atoms, 64 k-points, cell with vacuum) on 4 vCPUs, summing to 9.3 min.", "r²SCAN single point (48 atoms, 60 k-points, cell with vacuum): 5 s on one H100 GPU.", "r²SCAN single point, 5 runs: from 40 s (12 atoms, 850 k-points) to 1.8 min (30 atoms, 80 k-points, cell with vacuum) on 16 vCPUs (AMD EPYC), summing to 5.8 min.", "Together these used 3.9 vCPU-hours and 19 s of an H100.", "These runs were for 7 cuts of its faces together."]}}